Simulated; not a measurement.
{"film": "amorphous In–Zn oxide (In:Zn = 2:1)", "defect": "two H in an oxygen vacancy", "method": "Plane-wave PAW DFT in VASP 6.6.1, with the potentials In_d, Ga_d_GW, Zn, O and H, at 450 eV, in a periodic amorphous cell of about 72 metal atoms, made self-consistent at the one k-point (¼, ¼, ¼). Each run begins with a rough one in PBEsol, which in a charged cell gives a BRMIX warning, as it starts from neutral atoms. Every run is a single point at a structure that r²SCAN relaxed in our DFT code, in a cell that a learned potential had quenched. A defect's structure is a minimum from a search about one site. It needn't be the lowest there, nor its charge the stable one. The cell has one defect for about 100 O, and a uniform background cancels any charge. Its O are matched to the perfect film's by the least movement, which also names any vacant site, and a distance from the defect is from the nearest of that site and its H. r²SCAN and LAK are meta-GGAs, and HSE06 is a screened hybrid. A quadrupole coupling, as NMR sees it, is C_Q = eQV_zz/h, where V_zz is the largest principal value in size of the electric field gradient at the nucleus, with the atoms at rest and no spin. η is that tensor's asymmetry, from 0 to 1, and near 1 the sign of C_Q means little. Q is 2.85783 for ²H, −25.58 for ¹⁷O, 772 for ¹¹⁵In, 107 for ⁷¹Ga and 122 for ⁶⁷Zn, in mb (Pyykkö, Mol. Phys. 116, 1328, 2018), the last good to 8%. The cores are frozen, so their polarisation is left out. The atoms described are any H, any hydroxyl's O, the nearest metal to any H on metal and, where electrons are trapped, the nearby metal or pair of metals whose spheres gain most s electrons in r²SCAN. Beside an H, those must also match the metals that hold the electrons in our DFT code. If that leaves no O or no metal, the most changed one is added, which is that within 4 Å whose 1s level the defect moves most, up or down. In, Ga and Zn count as bonded to O within 2.65, 2.35 and 2.5 Å, and to H within 2.45, 2.2 and 2.25, and H to O within 1.3.", "film's_making": "The film is modelled by 8 cubic, periodic and stoichiometric cells of 168 atoms, with no surface and no hydrogen of their own. A learned potential cooled each from a melt, at 30 K/ps from 1,900 to 700 K, at no pressure. Most compositions were cooled more slowly, but those like this one then tend to crystallise. r²SCAN relaxed the cells to zero pressure, though a cube keeps a shear stress of about 1 GPa, and aged them: it put a vacancy (neutral, and +2) or a proton at each O, or a hydride beside each metal atom, relaxed, undid that and relaxed again, and kept any form that was over 0.04 eV lower with no O–O or metal–metal bond. A wider search can still find lower ones. A sputtered or ALD film isn't made so, and its structure may differ.", "known_errors": "Against PySCF's r²SCAN with all electrons in 11 small molecules, the gradients at In, Ga and Zn were on average 10 to 12% too small with the usual potentials, and 2 to 4% with semicore ones, which free the next s and p shells. With either they were about 4% too small at O, and 3% too large at H. In four cells of amorphous InGaZnO₄, semicore potentials raised In's by 10%, Ga's by 9% and Zn's by 4%. No value here is corrected for that. In five defects' cells with the usual potentials, a cutoff of 600 eV or four k-points moved an element's in r²SCAN by under 1% on average. No larger cell was tried, and no second code has repeated a film.", "lab_check": "Against seven measured couplings of Zn, Ga and O in crystalline oxides and hydroxides, r²SCAN's median miss was 20%, which misses our bar of 15%, LAK's 20% and HSE06's 18%. r²SCAN's were 20 to 26% too small at three Ga, 43% at the one Zn, and up to 17% too large at three O. With semicore potentials, which we tried afterwards, its median miss was 18%. We found none at In or H, or in a film.", "series": "Quadrupole couplings: pairs of H in oxygen vacancies in amorphous In–Zn oxide (In:Zn = 2:1)", "cell": {"name": "cell 8, site 105", "atoms_with_no_defect": "In48 Zn24 O96", "side_Å": 13.08, "film's_density_g/cm³": 6.48}, "charge": "0", "hydrogen_is": "two H on metals", "metals_about_the_vacant_site_in_the_perfect_film": "In4", "atoms_within_4_Å_of_the_defect_or_described_below,_by_their_numbers_in_this_cell,_xyz_in_Å": "the vacant site: 0.29 0.14 -0.06; H 167: 0.00 0.00 0.00; H 168: -2.45 -2.13 4.10; In 40: -4.11 -2.64 3.69; In 2: 0.08 -1.26 -1.39; In 10: -0.99 1.39 1.03; O 75: -0.40 -2.12 5.14; In 31: -1.89 -3.40 5.94; O 160: 0.83 0.75 2.19; In 42: 2.43 -0.20 1.03; O 142: 2.06 -1.64 -0.58; O 153: 0.30 0.46 -2.62; O 137: -3.55 -4.26 5.05; O 143: -4.13 -0.16 4.34; In 20: 1.22 2.08 -1.58; O 124: 2.76 1.04 -0.57; O 122: -2.13 -1.45 -0.74; O 78: -0.11 2.82 -0.22; In 24: -2.62 -0.08 5.94; O 85: -1.76 -0.26 2.14; O 131: -3.80 -1.94 1.66; In 18: -0.19 -0.52 3.64; O 123: -3.25 -1.90 -6.21; O 104: -1.51 -4.22 2.29; In 33: -1.61 -2.31 1.22; O 149: -2.65 1.62 -0.38; O 157: 0.37 -2.11 2.32; In 16: -3.80 0.12 2.31; In 30: 0.22 -3.79 3.62; O 82: -0.16 -3.19 -0.19; O 94: -1.23 0.95 4.82; O 141: -0.88 -5.02 5.01; In 26: -2.86 -5.53 3.38; O 112: -4.50 -4.49 2.50; In 3: -3.24 0.17 -1.75; O 87: -6.09 -2.81 4.22; In 45: 1.76 -3.29 0.78; Zn 57: -1.70 3.01 -1.68; O 117: -0.40 -2.40 -3.04", "nuclei": [{"nucleus": "²H of atom 167", "is": "an H on metal", "neighbours_(and_how_many_O_each_metal_has)": "In at 1.87 Å (5 O), In at 1.99 Å (5 O); nearest O at 2.45 and 2.68 Å", "C_Q_MHz": {"r²SCAN": 0.057, "LAK": 0.059, "HSE06": 0.059}, "η": {"r²SCAN": 0.15, "LAK": 0.15, "HSE06": 0.15}}, {"nucleus": "²H of atom 168", "is": "an H on metal", "neighbours_(and_how_many_O_each_metal_has)": "In at 1.79 Å (5 O), In at 2.31 Å (5 O); nearest O at 2.31 and 2.58 Å", "C_Q_MHz": {"r²SCAN": 0.044, "LAK": 0.046, "HSE06": 0.044}, "η": {"r²SCAN": 0.3, "LAK": 0.3, "HSE06": 0.3}}, {"nucleus": "¹⁷O of atom 160", "is": "the most changed O within 4 Å", "neighbours_(and_how_many_O_each_metal_has)": "In at 2.06 Å (5 O), In at 2.18 Å (6 O), In at 2.19 Å (5 O), In at 2.25 Å (5 O)", "from_the_defect_Å": 2.39, "in_the_perfect_film": "In at 2.02 Å (5 O), In at 2.12 Å (6 O), In at 2.24 Å (6 O), In at 2.25 Å (6 O)", "moved_from_there_Å": 0.25, "in_the_perfect_film_in_r²SCAN": {"C_Q_MHz": -1.16, "η": 0.67}, "C_Q_MHz": {"r²SCAN": 1.98, "LAK": 1.81, "HSE06": 2.1}, "η": {"r²SCAN": 0.45, "LAK": 0.57, "HSE06": 0.4}}, {"nucleus": "¹¹⁵In of atom 2", "is": "the nearest metal to an H on metal", "neighbours": "O at 2.07, 2.13, 2.17, 2.29 and 2.31 Å; H at 1.87 Å; nearest metal Zn at 3.22 Å", "from_the_defect_Å": 1.87, "in_the_perfect_film": "O at 2.04, 2.05, 2.16, 2.16, 2.31 and 2.37 Å; nearest metal Zn at 3.18 Å", "moved_from_there_Å": 0.1, "in_the_perfect_film_in_r²SCAN": {"C_Q_MHz": -297, "η": 0.37}, "C_Q_MHz": {"r²SCAN": -197, "LAK": -198, "HSE06": -203}, "η": {"r²SCAN": 0.8, "LAK": 0.77, "HSE06": 0.82}}, {"nucleus": "¹¹⁵In of atom 40", "is": "the nearest metal to an H on metal", "neighbours": "O at 2.05, 2.18, 2.19, 2.24 and 2.56 Å; H at 1.79 Å; nearest metal Zn at 3.02 Å", "from_the_defect_Å": 1.79, "in_the_perfect_film": "O at 2.12, 2.13, 2.14, 2.17, 2.21 and 2.41 Å; nearest metal Zn at 2.93 Å", "moved_from_there_Å": 0.17, "in_the_perfect_film_in_r²SCAN": {"C_Q_MHz": -138, "η": 0.99}, "C_Q_MHz": {"r²SCAN": -353, "LAK": -352, "HSE06": -369}, "η": {"r²SCAN": 0.58, "LAK": 0.58, "HSE06": 0.56}}], "other_atoms_within_4_Å": {"columns": "the atom (and its neighbours), its distance from the defect in Å, C_Q in MHz in the perfect film in r²SCAN, the same here in r²SCAN, LAK and HSE06, and η here in r²SCAN", "rows": ["In 10 (5 O and 1 H, was 6 O) 1.99 185 -165 -163 -175 0.96", "O 75 (In3Zn) 2.31 -2.65 3.16 3.00 3.36 0.65", "In 31 (5 O and 1 H, was 5 O) 2.31 148 116 115 120 0.93", "In 42 (5 O, was 6 O) 2.43 -86 262 259 272 0.26", "O 142 (In4) 2.57 1.63 1.85 1.80 1.92 0.24", "O 153 (In3) 2.58 3.80 4.53 4.05 4.88 0.54", "O 137 (In4) 2.58 1.85 1.81 1.70 1.92 0.44", "O 143 (In4, was In3) 2.60 4.35 -3.46 -3.24 -3.70 0.33", "In 20 (5 O, was 6 O) 2.63 166 198 198 209 0.97", "O 124 (In3Zn) 2.68 3.24 4.71 4.46 4.93 0.33", "O 122 (In3Zn) 2.68 2.54 -2.64 -2.51 -2.80 0.97", "O 78 (In2Zn2) 2.71 -3.50 3.20 2.90 3.38 0.94", "In 24 (5 O) 2.76 -164 -198 -197 -208 0.38", "O 85 (In4) 2.78 -2.35 -2.59 -2.51 -2.68 0.52", "O 131 (In3Zn) 2.79 -1.95 -2.45 -2.34 -2.55 0.53", "In 18 (6 O) 2.81 120 135 134 142 0.86", "O 123 (In4) 2.90 -2.79 -2.78 -2.66 -2.92 0.79", "O 104 (In3Zn, was In4) 2.92 2.17 -2.46 -2.28 -2.63 0.25", "In 33 (6 O) 3.00 191 150 148 159 0.84", "O 149 (In2Zn2) 3.13 -1.97 2.25 2.08 2.38 0.70", "O 157 (In4) 3.16 1.89 1.45 1.34 1.54 0.53", "In 16 (4 O) 3.17 -329 262 258 276 0.96", "In 30 (6 O) 3.18 156 -142 -140 -148 0.27", "O 82 (In3Zn) 3.20 2.82 2.36 2.28 2.41 0.24", "O 94 (In3) 3.39 4.92 5.57 5.18 5.83 0.48", "O 141 (In4) 3.41 -1.85 -2.07 -1.93 -2.19 0.71", "In 26 (6 O) 3.50 -283 263 259 277 0.94", "O 112 (In3Zn) 3.51 -2.44 -2.39 -2.20 -2.49 0.73", "In 3 (5 O) 3.69 -161 -194 -193 -208 0.28", "O 87 (In3) 3.70 3.11 3.58 3.30 3.84 0.27", "In 45 (6 O) 3.81 214 224 222 235 0.80", "Zn 57 (5 O) 3.85 -21.6 18.0 18.4 -18.6 1.00", "O 117 (In3Zn) 3.90 3.10 3.58 3.27 3.82 0.21"]}, "run_times": ["r²SCAN ground state, with core levels and field gradients, in VASP, 2 runs (168 to 169 atoms): 542 to 753 s each on 16 vCPUs (AMD EPYC, Intel Xeon).", "LAK ground state, with core levels and field gradients, in VASP (169 atoms): 895 s on 16 vCPUs (AMD EPYC).", "HSE06 ground state, with core levels and field gradients, in VASP (169 atoms): 2,353 s on 16 vCPUs (Intel Xeon)."]}